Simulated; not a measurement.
{"material": "amorphous Ca₀.₈B₀.₂O₁.₁ on GaN", "family": "amorphous insulators on GaN and silicon carbide", "design": {"channel": "GaN", "host": "Ca", "guest": "B", "share": 0.2, "nitrogen": 0}, "what": "one periodic stack of amorphous Ca₀.₈B₀.₂O₁.₁ and GaN(0001), with two interfaces", "formula": "Ca48Ga120B12H18N120O75", "method": "Quenched from the melt with the learned potential PET-MAD, and partly relaxed in r²SCAN with the channel's inner planes held. The barriers use this stack's line-up, HSE06 edges for the channel, and dielectric-dependent PBE0 edges for the vibrating glass. The channel is two mirrored halves, whose backs are capped with hydrogen and face each other across a gap.", "check_against_measurements": {"summary": "Barriers for holes were compared with 18 photoemission values from three groups, mostly of simple oxides on GaN. A change of insulator within one group's values was 0.63 eV off, against 1.03 eV for predicting no change, but among the metal oxides alone it was hardly better than predicting no change. Barriers for electrons failed the same check (1.6 eV off, no better than no change), and oxynitrides, the interface's own dipole and the other properties are unchecked.", "properties": {"barrier for holes": {"bar": "missed, with an error in a change of 0.63 eV, where 0.5 was allowed and predicting no change gives 1.03", "least_change_taken_as_resolved": "0.65 eV"}}, "failed": {"barrier for electrons": "an error in a change of 1.63 eV, against a bar of 0.50 and 1.60 for predicting no change"}}, "known_limit": "Against 12 measured cases on GaN and SiC, ten of this method's conduction edges were within about 0.8 eV, as often high as low. MgO's was about 3 eV too low, and that of an oxide of Al and Ti 1.5 eV too high. So a change in the barrier for electrons between insulators was no better than predicting none.", "caveats": ["By our own rule, a cell is partly crystallised if its cations' strongest Bragg peak is over half a perfect crystal's. Glassy ones have 0.15 to 0.4 of it, and some lie between.", "The hybrid's gaps of these glasses can miss those of real films by about 2 eV either way. Silica's is 9.9 eV against a measured 8.9 (Afanas'ev and Stesmans, 2000), and MgO's barriers on GaN are 2.3 eV for holes and 0.1 for electrons, against a measured 1.2 and 2.8 (Supardan and colleagues, 2019)."], "quench_ps": 13.8, "partly_crystallised": false, "strongest_bragg_peak_of_the_cations": 0.226, "barriers_ev": {"electrons": 1.728, "holes": 0.588}, "r2scan_gap_at_one_k_point_ev": 2.172, "largest_force_left_ev_angstrom": 0.24, "structure_from_learned_potential": {"lattice_angstrom": [[9.567, 5.524, 0.0], [-9.567, 5.524, 0.0], [0.0, 0.0, 51.648]], "sites_fractional": [["Ga", 0.0017, 0.4974, 0.536], ["Ga", 0.1724, 0.8462, 0.5456], ["Ga", 0.9919, 0.0, 0.5459], ["Ga", 0.1803, 0.3364, 0.5456], ["Ga", 0.3386, 0.671, 0.542], ["Ga", 0.335, 0.1677, 0.5366], ["Ga", 0.5083, 0.505, 0.5475], ["Ga", 0.6638, 0.8281, 0.5419], ["Ga", 0.508, 0.9976, 0.5443], ["Ga", 0.6598, 0.3248, 0.5437], ["Ga", 0.8464, 0.6602, 0.5458], ["Ga", 0.8353, 0.1699, 0.5434], ["N", 0.1671, 0.6715, 0.532], ["N", 0.3418, 0.0026, 0.531], ["N", 0.1643, 0.163, 0.5312], ["N", 0.3418, 0.5044, 0.5317], ["N", 0.501, 0.833, 0.5288], ["N", 0.4997, 0.3377, 0.5307], ["N", 0.6775, 0.6644, 0.5324], ["N", 0.83, 0.0, 0.5309], ["N", 0.6674, 0.1644, 0.5303], ["N", 0.8308, 0.4909, 0.5301], ["N", 0.0025, 0.8367, 0.5323], ["N", 0.0104, 0.3337, 0.531], ["Ga", 0.1689, 0.6695, 0.4926], ["Ga", 0.3349, 0.9986, 0.4926], ["Ga", 0.164, 0.1657, 0.4928], ["Ga", 0.3353, 0.5003, 0.4938], ["Ga", 0.5008, 0.834, 0.4922], ["Ga", 0.5016, 0.3364, 0.4926], ["Ga", 0.6679, 0.6657, 0.4941], ["Ga", 0.8327, 0.9996, 0.4933], ["Ga", 0.6664, 0.1658, 0.4931], ["Ga", 0.8309, 0.4994, 0.4923], ["Ga", 0.9997, 0.834, 0.4942], ["Ga", 0.0012, 0.3309, 0.4925], ["N", 0.0, 0.5, 0.4806], ["N", 0.1667, 0.8333, 0.4806], ["N", 0.0, 0.0, 0.4806], ["N", 0.1667, 0.3333, 0.4806], ["N", 0.3333, 0.6667, 0.4806], ["N", 0.3333, 0.1667, 0.4806], ["N", 0.5, 0.5, 0.4806], ["N", 0.6667, 0.8333, 0.4806], ["N", 0.5, 0.0, 0.4806], ["N", 0.6667, 0.3333, 0.4806], ["N", 0.8333, 0.6667, 0.4806], ["N", 0.8333, 0.1667, 0.4806], ["Ga", 0.0, 0.5, 0.4427], ["Ga", 0.1667, 0.8333, 0.4427], ["Ga", 0.0, 0.0, 0.4427], ["Ga", 0.1667, 0.3333, 0.4427], ["Ga", 0.3333, 0.6667, 0.4427], ["Ga", 0.3333, 0.1667, 0.4427], ["Ga", 0.5, 0.5, 0.4427], ["Ga", 0.6667, 0.8333, 0.4427], ["Ga", 0.5, 0.0, 0.4427], ["Ga", 0.6667, 0.3333, 0.4427], ["Ga", 0.8333, 0.6667, 0.4427], ["Ga", 0.8333, 0.1667, 0.4427], ["N", 0.1667, 0.6667, 0.4303], ["N", 0.3333, 1.0, 0.4303], ["N", 0.1667, 0.1667, 0.4303], ["N", 0.3333, 0.5, 0.4303], ["N", 0.5, 0.8333, 0.4303], ["N", 0.5, 0.3333, 0.4303], ["N", 0.6667, 0.6667, 0.4303], ["N", 0.8333, 1.0, 0.4303], ["N", 0.6667, 0.1667, 0.4303], ["N", 0.8333, 0.5, 0.4303], ["N", 0.0, 0.8333, 0.4303], ["N", 1.0, 0.3333, 0.4303], ["Ga", 0.1667, 0.6667, 0.3924], ["Ga", 0.3333, 1.0, 0.3924], ["Ga", 0.1667, 0.1667, 0.3924], ["Ga", 0.3333, 0.5, 0.3924], ["Ga", 0.5, 0.8333, 0.3924], ["Ga", 0.5, 0.3333, 0.3924], ["Ga", 0.6667, 0.6667, 0.3924], ["Ga", 0.8333, 1.0, 0.3924], ["Ga", 0.6667, 0.1667, 0.3924], ["Ga", 0.8333, 0.5, 0.3924], ["Ga", 0.0, 0.8333, 0.3924], ["Ga", 1.0, 0.3333, 0.3924], ["N", 0.0, 0.5, 0.38], ["N", 0.1667, 0.8333, 0.38], ["N", 0.0, 0.0, 0.38], ["N", 0.1667, 0.3333, 0.38], ["N", 0.3333, 0.6667, 0.38], ["N", 0.3333, 0.1667, 0.38], ["N", 0.5, 0.5, 0.38], ["N", 0.6667, 0.8333, 0.38], ["N", 0.5, 0.0, 0.38], ["N", 0.6667, 0.3333, 0.38], ["N", 0.8333, 0.6667, 0.38], ["N", 0.8333, 0.1667, 0.38], ["Ga", 0.0, 0.5, 0.3421], ["Ga", 0.1667, 0.8333, 0.3421], ["Ga", 0.0, 0.0, 0.3421], ["Ga", 0.1667, 0.3333, 0.3421], ["Ga", 0.3333, 0.6667, 0.3421], ["Ga", 0.3333, 0.1667, 0.3421], ["Ga", 0.5, 0.5, 0.3421], ["Ga", 0.6667, 0.8333, 0.3421], ["Ga", 0.5, 0.0, 0.3421], ["Ga", 0.6667, 0.3333, 0.3421], ["Ga", 0.8333, 0.6667, 0.3421], ["Ga", 0.8333, 0.1667, 0.3421], ["N", 0.1667, 0.6667, 0.3297], ["N", 0.3333, 1.0, 0.3297], ["N", 0.1667, 0.1667, 0.3297], ["N", 0.3333, 0.5, 0.3297], ["N", 0.5, 0.8333, 0.3297], ["N", 0.5, 0.3333, 0.3297], ["N", 0.6667, 0.6667, 0.3297], ["N", 0.8333, 1.0, 0.3297], ["N", 0.6667, 0.1667, 0.3297], ["N", 0.8333, 0.5, 0.3297], ["N", 0.0, 0.8333, 0.3297], ["N", 1.0, 0.3333, 0.3297], ["H", 0.3333, 1.0, 0.31], ["H", 0.1667, 0.1667, 0.31], ["H", 0.3333, 0.5, 0.31], ["H", 0.5, 0.8333, 0.31], ["H", 0.6667, 0.6667, 0.31], ["H", 0.6667, 0.1667, 0.31], ["H", 0.8333, 0.5, 0.31], ["H", 0.0, 0.8333, 0.31], ["H", 1.0, 0.3333, 0.31], ["Ga", 0.0039, 0.5, 0.9995], ["Ga", 0.1722, 0.8376, 0.9981], ["Ga", 0.0049, 0.0054, 0.0024], ["Ga", 0.1688, 0.3293, 0.0016], ["Ga", 0.3387, 0.664, 0.9955], ["Ga", 0.3306, 0.1661, 0.001], ["Ga", 0.5017, 0.5002, 0.0071], ["Ga", 0.6748, 0.843, 0.9959], ["Ga", 0.5051, 0.0094, 0.9989], ["Ga", 0.672, 0.3332, 0.0024], ["Ga", 0.8295, 0.6603, 0.997], ["Ga", 0.8403, 0.176, 0.0023], ["N", 0.1725, 0.6686, 0.0103], ["N", 0.336, 0.0018, 0.0124], ["N", 0.1694, 0.1672, 0.0154], ["N", 0.3349, 0.5006, 0.0126], ["N", 0.5032, 0.8366, 0.0092], ["N", 0.5023, 0.3328, 0.013], ["N", 0.669, 0.6708, 0.0112], ["N", 0.8357, 0.0046, 0.0124], ["N", 0.6703, 0.1671, 0.014], ["N", 0.8382, 0.5028, 0.0122], ["N", 0.9978, 0.8296, 0.0108], ["N", 0.0083, 0.3396, 0.0138], ["Ga", 0.168, 0.6672, 0.0489], ["Ga", 0.3335, 0.9995, 0.05], ["Ga", 0.1669, 0.1667, 0.0517], ["Ga", 0.3315, 0.5007, 0.0508], ["Ga", 0.5005, 0.8336, 0.0484], ["Ga", 0.4997, 0.3313, 0.0513], ["Ga", 0.6699, 0.6702, 0.0501], ["Ga", 0.8331, 0.0002, 0.0502], ["Ga", 0.6665, 0.1655, 0.051], ["Ga", 0.8351, 0.5015, 0.0501], ["Ga", 0.0002, 0.8322, 0.0493], ["Ga", 0.0011, 0.3345, 0.0509], ["N", 0.0, 0.5, 0.0627], ["N", 0.1667, 0.8333, 0.0627], ["N", 0.0, 0.0, 0.0627], ["N", 0.1667, 0.3333, 0.0627], ["N", 0.3333, 0.6667, 0.0627], ["N", 0.3333, 0.1667, 0.0627], ["N", 0.5, 0.5, 0.0627], ["N", 0.6667, 0.8333, 0.0627], ["N", 0.5, 0.0, 0.0627], ["N", 0.6667, 0.3333, 0.0627], ["N", 0.8333, 0.6667, 0.0627], ["N", 0.8333, 0.1667, 0.0627], ["Ga", 0.0, 0.5, 0.1006], ["Ga", 0.1667, 0.8333, 0.1006], ["Ga", 0.0, 0.0, 0.1006], ["Ga", 0.1667, 0.3333, 0.1006], ["Ga", 0.3333, 0.6667, 0.1006], ["Ga", 0.3333, 0.1667, 0.1006], ["Ga", 0.5, 0.5, 0.1006], ["Ga", 0.6667, 0.8333, 0.1006], ["Ga", 0.5, 0.0, 0.1006], ["Ga", 0.6667, 0.3333, 0.1006], ["Ga", 0.8333, 0.6667, 0.1006], ["Ga", 0.8333, 0.1667, 0.1006], ["N", 0.1667, 0.6667, 0.113], ["N", 0.3333, 1.0, 0.113], ["N", 0.1667, 0.1667, 0.113], ["N", 0.3333, 0.5, 0.113], ["N", 0.5, 0.8333, 0.113], ["N", 0.5, 0.3333, 0.113], ["N", 0.6667, 0.6667, 0.113], ["N", 0.8333, 1.0, 0.113], ["N", 0.6667, 0.1667, 0.113], ["N", 0.8333, 0.5, 0.113], ["N", 0.0, 0.8333, 0.113], ["N", 1.0, 0.3333, 0.113], ["Ga", 0.1667, 0.6667, 0.1509], ["Ga", 0.3333, 1.0, 0.1509], ["Ga", 0.1667, 0.1667, 0.1509], ["Ga", 0.3333, 0.5, 0.1509], ["Ga", 0.5, 0.8333, 0.1509], ["Ga", 0.5, 0.3333, 0.1509], ["Ga", 0.6667, 0.6667, 0.1509], ["Ga", 0.8333, 1.0, 0.1509], ["Ga", 0.6667, 0.1667, 0.1509], ["Ga", 0.8333, 0.5, 0.1509], ["Ga", 0.0, 0.8333, 0.1509], ["Ga", 1.0, 0.3333, 0.1509], ["N", 0.0, 0.5, 0.1633], ["N", 0.1667, 0.8333, 0.1633], ["N", 0.0, 0.0, 0.1633], ["N", 0.1667, 0.3333, 0.1633], ["N", 0.3333, 0.6667, 0.1633], ["N", 0.3333, 0.1667, 0.1633], ["N", 0.5, 0.5, 0.1633], ["N", 0.6667, 0.8333, 0.1633], ["N", 0.5, 0.0, 0.1633], ["N", 0.6667, 0.3333, 0.1633], ["N", 0.8333, 0.6667, 0.1633], ["N", 0.8333, 0.1667, 0.1633], ["Ga", 0.0, 0.5, 0.2011], ["Ga", 0.1667, 0.8333, 0.2011], ["Ga", 0.0, 0.0, 0.2011], ["Ga", 0.1667, 0.3333, 0.2011], ["Ga", 0.3333, 0.6667, 0.2011], ["Ga", 0.3333, 0.1667, 0.2011], ["Ga", 0.5, 0.5, 0.2011], ["Ga", 0.6667, 0.8333, 0.2011], ["Ga", 0.5, 0.0, 0.2011], ["Ga", 0.6667, 0.3333, 0.2011], ["Ga", 0.8333, 0.6667, 0.2011], ["Ga", 0.8333, 0.1667, 0.2011], ["N", 0.1667, 0.6667, 0.2135], ["N", 0.3333, 1.0, 0.2135], ["N", 0.1667, 0.1667, 0.2135], ["N", 0.3333, 0.5, 0.2135], ["N", 0.5, 0.8333, 0.2135], ["N", 0.5, 0.3333, 0.2135], ["N", 0.6667, 0.6667, 0.2135], ["N", 0.8333, 1.0, 0.2135], ["N", 0.6667, 0.1667, 0.2135], ["N", 0.8333, 0.5, 0.2135], ["N", 0.0, 0.8333, 0.2135], ["N", 1.0, 0.3333, 0.2135], ["H", 0.3333, 1.0, 0.2333], ["H", 0.1667, 0.1667, 0.2333], ["H", 0.3333, 0.5, 0.2333], ["H", 0.5, 0.8333, 0.2333], ["H", 0.6667, 0.6667, 0.2333], ["H", 0.6667, 0.1667, 0.2333], ["H", 0.8333, 0.5, 0.2333], ["H", 0.0, 0.8333, 0.2333], ["H", 1.0, 0.3333, 0.2333], ["O", 0.6023, 0.2182, 0.9275], ["O", 0.3536, 0.7033, 0.5774], ["O", 0.8615, 0.22, 0.9672], ["O", 0.7171, 0.8632, 0.9616], ["Ca", 0.9479, 0.4364, 0.8319], ["B", 0.1714, 0.1703, 0.9577], ["B", 0.1003, 0.5617, 0.8935], ["Ca", 0.7496, 0.6864, 0.6031], ["O", 0.5964, 0.8726, 0.8095], ["O", 0.6733, 0.5155, 0.6349], ["O", 0.8853, 0.1787, 0.7723], ["Ca", 0.6347, 0.7524, 0.7797], ["Ca", 0.378, 0.9476, 0.6167], ["O", 0.9507, 0.0556, 0.7018], ["O", 0.8758, 0.5858, 0.8429], ["Ca", 0.9011, 0.6919, 0.8798], ["Ca", 0.3846, 0.1489, 0.6647], ["Ca", 0.9628, 0.8737, 0.7174], ["O", 0.6739, 0.3244, 0.9674], ["O", 0.3013, 0.1769, 0.9666], ["Ca", 0.2817, 0.0651, 0.8422], ["O", 0.6651, 0.8188, 0.6708], ["O", 0.458, 0.9832, 0.6593], ["Ca", 0.1129, 0.6675, 0.5968], ["O", 0.0039, 0.915, 0.855], ["Ca", 0.8824, 0.9748, 0.6605], ["O", 0.6274, 0.2979, 0.5776], ["O", 0.0382, 0.0394, 0.9673], ["O", 0.4623, 0.2501, 0.8164], ["Ca", 0.3553, 0.0792, 0.9329], ["B", 0.5652, 0.5199, 0.891], ["O", 0.1216, 0.1334, 0.8009], ["O", 0.1335, 0.0257, 0.7466], ["O", 0.6629, 0.8103, 0.8905], ["O", 0.7281, 0.6887, 0.8099], ["O", 0.1439, 0.3376, 0.7366], ["Ca", 0.122, 0.333, 0.7801], ["O", 0.5008, 0.8121, 0.6141], ["O", 0.3241, 0.1222, 0.6232], ["Ca", 0.7897, 0.4589, 0.9322], ["O", 0.5264, 0.5119, 0.5829], ["O", 0.9241, 0.8465, 0.6305], ["B", 0.3363, 0.9595, 0.8864], ["O", 0.8624, 0.2016, 0.84], ["O", 0.179, 0.9765, 0.6855], ["O", 0.5205, 0.9592, 0.579], ["Ca", 0.8556, 0.3715, 0.7709], ["Ca", 0.9751, 0.7792, 0.82], ["O", 0.3843, 0.9373, 0.8632], ["O", 0.0237, 0.6129, 0.9068], ["O", 0.9983, 0.4734, 0.963], ["O", 0.384, 0.3579, 0.6783], ["Ca", 0.0019, 0.1093, 0.8367], ["O", 0.8367, 0.6874, 0.6914], ["Ca", 0.6845, 0.1396, 0.6609], ["Ca", 0.4991, 0.3231, 0.6066], ["Ca", 0.376, 0.8312, 0.8232], ["O", 0.4574, 0.5119, 0.9067], ["O", 0.9646, 0.0145, 0.5804], ["O", 0.8483, 0.1226, 0.6353], ["O", 0.1905, 0.3984, 0.6747], ["Ca", 0.8222, 0.3627, 0.5989], ["Ca", 0.3059, 0.4718, 0.8679], ["O", 0.5194, 0.0712, 0.9647], ["Ca", 0.0901, 0.5139, 0.652], ["O", 0.2184, 0.3367, 0.5797], ["Ca", 0.6254, 0.5992, 0.6716], ["B", 0.5564, 0.2229, 0.8037], ["B", 0.7035, 0.2351, 0.71], ["O", 0.6932, 0.1059, 0.7077], ["B", 0.6036, 0.2011, 0.9532], ["O", 0.868, 0.4966, 0.6515], ["O", 0.2298, 0.5856, 0.9033], ["O", 0.3366, 0.8913, 0.9089], ["Ca", 0.9884, 0.8401, 0.9478], ["Ca", 0.9115, 0.193, 0.7275], ["O", 0.8738, 0.8471, 0.9115], ["Ca", 0.2236, 0.5321, 0.711], ["Ca", 0.6502, 0.6828, 0.9338], ["O", 0.0474, 0.4738, 0.7933], ["O", 0.164, 0.1619, 0.9301], ["O", 0.212, 0.8986, 0.8125], ["Ca", 0.2084, 0.7018, 0.9389], ["O", 0.7016, 0.3211, 0.8048], ["O", 0.0553, 0.4854, 0.8714], ["O", 0.1642, 0.2945, 0.9669], ["Ca", 0.1834, 0.1836, 0.7099], ["B", 0.3198, 0.4239, 0.6665], ["O", 0.1998, 0.8806, 0.5802], ["O", 0.8872, 0.6291, 0.5794], ["Ca", 0.282, 0.8416, 0.6891], ["B", 0.9503, 0.3394, 0.9529], ["Ca", 0.1098, 0.9815, 0.6053], ["O", 0.3908, 0.5269, 0.6475], ["O", 0.7722, 0.8561, 0.7467], ["Ca", 0.252, 0.4288, 0.932], ["O", 0.6883, 0.5436, 0.9031], ["B", 0.7969, 0.899, 0.8982], ["B", 0.4943, 0.8165, 0.5865], ["O", 0.1789, 0.8509, 0.9626], ["O", 0.8604, 0.0408, 0.8969], ["Ca", 0.6285, 0.7535, 0.8429], ["O", 0.0928, 0.6143, 0.6924], ["Ca", 0.6456, 0.8778, 0.7112], ["O", 0.8465, 0.2012, 0.578], ["O", 0.2894, 0.0535, 0.8878], ["Ca", 0.3529, 0.5348, 0.6025], ["O", 0.6167, 0.8007, 0.5767], ["O", 0.1349, 0.2486, 0.8683], ["O", 0.4117, 0.7416, 0.7033], ["Ca", 0.6569, 0.4775, 0.8289], ["Ca", 0.9616, 0.0192, 0.7691], ["Ca", 0.4612, 0.7694, 0.6563], ["O", 0.3353, 0.627, 0.9609], ["Ca", 0.2754, 0.0656, 0.7819], ["Ca", 0.0111, 0.7606, 0.6591], ["O", 0.8093, 0.6402, 0.9611], ["Ca", 0.8599, 0.5052, 0.6971], ["Ca", 0.0283, 0.2422, 0.6037], ["O", 0.6651, 0.2983, 0.6339], ["Ca", 0.7435, 0.9992, 0.5999], ["Ca", 0.4391, 0.7861, 0.8875], ["Ca", 0.8845, 0.0709, 0.9417], ["O", 0.6479, 0.2823, 0.6919], ["Ca", 0.718, 0.1024, 0.8054], ["B", 0.7355, 0.4373, 0.6413], ["O", 0.5507, 0.5162, 0.8644], ["O", 0.9753, 0.3203, 0.9279], ["O", 0.801, 0.3303, 0.728], ["O", 0.5131, 0.1002, 0.791], ["O", 0.1898, 0.7439, 0.6374], ["O", 0.4045, 0.6825, 0.8498], ["Ca", 0.9371, 0.2566, 0.8821], ["O", 0.0606, 0.4557, 0.6095], ["Ca", 0.0902, 0.0631, 0.8915]]}, "structure_after_r2scan": {"lattice_angstrom": [[9.567, 5.524, 0.0], [-9.567, 5.524, 0.0], [0.0, 0.0, 51.648]], "sites_fractional": [["Ga", 0.9967, 0.4938, 0.5354], ["Ga", 0.169, 0.8427, 0.5443], ["Ga", 0.9916, 0.0001, 0.5458], ["Ga", 0.1759, 0.3371, 0.5449], ["Ga", 0.3348, 0.6693, 0.542], ["Ga", 0.332, 0.1657, 0.5367], ["Ga", 0.5015, 0.502, 0.5463], ["Ga", 0.6588, 0.8276, 0.543], ["Ga", 0.5034, 0.9957, 0.5452], ["Ga", 0.6626, 0.3275, 0.5455], ["Ga", 0.8437, 0.6683, 0.5446], ["Ga", 0.8292, 0.1625, 0.545], ["N", 0.1632, 0.6675, 0.5313], ["N", 0.3397, 0.0018, 0.5308], ["N", 0.1632, 0.1645, 0.5312], ["N", 0.3378, 0.5035, 0.5309], ["N", 0.4979, 0.8328, 0.5291], ["N", 0.4994, 0.3352, 0.5313], ["N", 0.6715, 0.6647, 0.5323], ["N", 0.8266, 0.9964, 0.5311], ["N", 0.6648, 0.1643, 0.5314], ["N", 0.8291, 0.4947, 0.5306], ["N", 0.0026, 0.8395, 0.5311], ["N", 0.0026, 0.3288, 0.5313], ["Ga", 0.1684, 0.6689, 0.4926], ["Ga", 0.3351, 0.9988, 0.4927], ["Ga", 0.1638, 0.1657, 0.4929], ["Ga", 0.3348, 0.5004, 0.4935], ["Ga", 0.5008, 0.8342, 0.4925], ["Ga", 0.5019, 0.336, 0.4931], ["Ga", 0.6673, 0.6666, 0.4941], ["Ga", 0.832, 0.9991, 0.4937], ["Ga", 0.6661, 0.1658, 0.4939], ["Ga", 0.8302, 0.4996, 0.4926], ["Ga", 0.9998, 0.8347, 0.4937], ["Ga", 0.0001, 0.3296, 0.4928], ["N", 0.0, 0.5, 0.4806], ["N", 0.1667, 0.8333, 0.4806], ["N", 0.0, 0.0, 0.4806], ["N", 0.1667, 0.3333, 0.4806], ["N", 0.3333, 0.6667, 0.4806], ["N", 0.3333, 0.1667, 0.4806], ["N", 0.5, 0.5, 0.4806], ["N", 0.6667, 0.8333, 0.4806], ["N", 0.5, 0.0, 0.4806], ["N", 0.6667, 0.3333, 0.4806], ["N", 0.8333, 0.6667, 0.4806], ["N", 0.8333, 0.1667, 0.4806], ["Ga", 0.0, 0.5, 0.4427], ["Ga", 0.1667, 0.8333, 0.4427], ["Ga", 0.0, 0.0, 0.4427], ["Ga", 0.1667, 0.3333, 0.4427], ["Ga", 0.3333, 0.6667, 0.4427], ["Ga", 0.3333, 0.1667, 0.4427], ["Ga", 0.5, 0.5, 0.4427], ["Ga", 0.6667, 0.8333, 0.4427], ["Ga", 0.5, 0.0, 0.4427], ["Ga", 0.6667, 0.3333, 0.4427], ["Ga", 0.8333, 0.6667, 0.4427], ["Ga", 0.8333, 0.1667, 0.4427], ["N", 0.1667, 0.6667, 0.4303], ["N", 0.3333, 1.0, 0.4303], ["N", 0.1667, 0.1667, 0.4303], ["N", 0.3333, 0.5, 0.4303], ["N", 0.5, 0.8333, 0.4303], ["N", 0.5, 0.3333, 0.4303], ["N", 0.6667, 0.6667, 0.4303], ["N", 0.8333, 1.0, 0.4303], ["N", 0.6667, 0.1667, 0.4303], ["N", 0.8333, 0.5, 0.4303], ["N", 0.0, 0.8333, 0.4303], ["N", 1.0, 0.3333, 0.4303], ["Ga", 0.1667, 0.6667, 0.3924], ["Ga", 0.3333, 1.0, 0.3924], ["Ga", 0.1667, 0.1667, 0.3924], ["Ga", 0.3333, 0.5, 0.3924], ["Ga", 0.5, 0.8333, 0.3924], ["Ga", 0.5, 0.3333, 0.3924], ["Ga", 0.6667, 0.6667, 0.3924], ["Ga", 0.8333, 1.0, 0.3924], ["Ga", 0.6667, 0.1667, 0.3924], ["Ga", 0.8333, 0.5, 0.3924], ["Ga", 0.0, 0.8333, 0.3924], ["Ga", 1.0, 0.3333, 0.3924], ["N", 0.0, 0.5, 0.38], ["N", 0.1667, 0.8333, 0.38], ["N", 0.0, 0.0, 0.38], ["N", 0.1667, 0.3333, 0.38], ["N", 0.3333, 0.6667, 0.38], ["N", 0.3333, 0.1667, 0.38], ["N", 0.5, 0.5, 0.38], ["N", 0.6667, 0.8333, 0.38], ["N", 0.5, 0.0, 0.38], ["N", 0.6667, 0.3333, 0.38], ["N", 0.8333, 0.6667, 0.38], ["N", 0.8333, 0.1667, 0.38], ["Ga", 0.0, 0.5, 0.3421], ["Ga", 0.1667, 0.8333, 0.3421], ["Ga", 0.0, 0.0, 0.3421], ["Ga", 0.1667, 0.3333, 0.3421], ["Ga", 0.3333, 0.6667, 0.3421], ["Ga", 0.3333, 0.1667, 0.3421], ["Ga", 0.5, 0.5, 0.3421], ["Ga", 0.6667, 0.8333, 0.3421], ["Ga", 0.5, 0.0, 0.3421], ["Ga", 0.6667, 0.3333, 0.3421], ["Ga", 0.8333, 0.6667, 0.3421], ["Ga", 0.8333, 0.1667, 0.3421], ["N", 0.1667, 0.6667, 0.3297], ["N", 0.3333, 1.0, 0.3297], ["N", 0.1667, 0.1667, 0.3297], ["N", 0.3333, 0.5, 0.3297], ["N", 0.5, 0.8333, 0.3297], ["N", 0.5, 0.3333, 0.3297], ["N", 0.6667, 0.6667, 0.3297], ["N", 0.8333, 1.0, 0.3297], ["N", 0.6667, 0.1667, 0.3297], ["N", 0.8333, 0.5, 0.3297], ["N", 0.0, 0.8333, 0.3297], ["N", 1.0, 0.3333, 0.3297], ["H", 0.3333, 1.0, 0.31], ["H", 0.1667, 0.1667, 0.31], ["H", 0.3333, 0.5, 0.31], ["H", 0.5, 0.8333, 0.31], ["H", 0.6667, 0.6667, 0.31], ["H", 0.6667, 0.1667, 0.31], ["H", 0.8333, 0.5, 0.31], ["H", 0.0, 0.8333, 0.31], ["H", 1.0, 0.3333, 0.31], ["Ga", 0.0009, 0.4975, 0.9996], ["Ga", 0.1688, 0.8362, 0.9981], ["Ga", 0.002, 0.0027, 0.0018], ["Ga", 0.1654, 0.3271, 0.0014], ["Ga", 0.3363, 0.6621, 0.9956], ["Ga", 0.3271, 0.1647, 0.0003], ["Ga", 0.4993, 0.4994, 0.0067], ["Ga", 0.6713, 0.8418, 0.9961], ["Ga", 0.502, 0.0084, 0.999], ["Ga", 0.6692, 0.3321, 0.0021], ["Ga", 0.827, 0.6597, 0.9971], ["Ga", 0.837, 0.174, 0.0024], ["N", 0.1698, 0.6669, 0.0102], ["N", 0.333, 0.0011, 0.0122], ["N", 0.1665, 0.165, 0.0151], ["N", 0.3318, 0.4982, 0.0126], ["N", 0.5001, 0.8357, 0.0094], ["N", 0.4992, 0.3314, 0.0126], ["N", 0.6665, 0.67, 0.0113], ["N", 0.8339, 0.0034, 0.0124], ["N", 0.6677, 0.1664, 0.014], ["N", 0.8356, 0.5013, 0.0122], ["N", 0.9955, 0.8284, 0.011], ["N", 0.0054, 0.3375, 0.0138], ["Ga", 0.1676, 0.6671, 0.0488], ["Ga", 0.3331, 0.9995, 0.0498], ["Ga", 0.1666, 0.1664, 0.0514], ["Ga", 0.3311, 0.5004, 0.0507], ["Ga", 0.5, 0.8336, 0.0484], ["Ga", 0.4993, 0.3311, 0.051], ["Ga", 0.6695, 0.67, 0.0501], ["Ga", 0.8331, 0.0001, 0.05], ["Ga", 0.6662, 0.1655, 0.051], ["Ga", 0.8348, 0.5013, 0.05], ["Ga", 0.9998, 0.8321, 0.0493], ["Ga", 0.0008, 0.3343, 0.0509], ["N", 0.0, 0.5, 0.0627], ["N", 0.1667, 0.8333, 0.0627], ["N", 0.0, 0.0, 0.0627], ["N", 0.1667, 0.3333, 0.0627], ["N", 0.3333, 0.6667, 0.0627], ["N", 0.3333, 0.1667, 0.0627], ["N", 0.5, 0.5, 0.0627], ["N", 0.6667, 0.8333, 0.0627], ["N", 0.5, 0.0, 0.0627], ["N", 0.6667, 0.3333, 0.0627], ["N", 0.8333, 0.6667, 0.0627], ["N", 0.8333, 0.1667, 0.0627], ["Ga", 0.0, 0.5, 0.1006], ["Ga", 0.1667, 0.8333, 0.1006], ["Ga", 0.0, 0.0, 0.1006], ["Ga", 0.1667, 0.3333, 0.1006], ["Ga", 0.3333, 0.6667, 0.1006], ["Ga", 0.3333, 0.1667, 0.1006], ["Ga", 0.5, 0.5, 0.1006], ["Ga", 0.6667, 0.8333, 0.1006], ["Ga", 0.5, 0.0, 0.1006], ["Ga", 0.6667, 0.3333, 0.1006], ["Ga", 0.8333, 0.6667, 0.1006], ["Ga", 0.8333, 0.1667, 0.1006], ["N", 0.1667, 0.6667, 0.113], ["N", 0.3333, 1.0, 0.113], ["N", 0.1667, 0.1667, 0.113], ["N", 0.3333, 0.5, 0.113], ["N", 0.5, 0.8333, 0.113], ["N", 0.5, 0.3333, 0.113], ["N", 0.6667, 0.6667, 0.113], ["N", 0.8333, 1.0, 0.113], ["N", 0.6667, 0.1667, 0.113], ["N", 0.8333, 0.5, 0.113], ["N", 0.0, 0.8333, 0.113], ["N", 1.0, 0.3333, 0.113], ["Ga", 0.1667, 0.6667, 0.1509], ["Ga", 0.3333, 1.0, 0.1509], ["Ga", 0.1667, 0.1667, 0.1509], ["Ga", 0.3333, 0.5, 0.1509], ["Ga", 0.5, 0.8333, 0.1509], ["Ga", 0.5, 0.3333, 0.1509], ["Ga", 0.6667, 0.6667, 0.1509], ["Ga", 0.8333, 1.0, 0.1509], ["Ga", 0.6667, 0.1667, 0.1509], ["Ga", 0.8333, 0.5, 0.1509], ["Ga", 0.0, 0.8333, 0.1509], ["Ga", 1.0, 0.3333, 0.1509], ["N", 0.0, 0.5, 0.1633], ["N", 0.1667, 0.8333, 0.1633], ["N", 0.0, 0.0, 0.1633], ["N", 0.1667, 0.3333, 0.1633], ["N", 0.3333, 0.6667, 0.1633], ["N", 0.3333, 0.1667, 0.1633], ["N", 0.5, 0.5, 0.1633], ["N", 0.6667, 0.8333, 0.1633], ["N", 0.5, 0.0, 0.1633], ["N", 0.6667, 0.3333, 0.1633], ["N", 0.8333, 0.6667, 0.1633], ["N", 0.8333, 0.1667, 0.1633], ["Ga", 0.0, 0.5, 0.2011], ["Ga", 0.1667, 0.8333, 0.2011], ["Ga", 0.0, 0.0, 0.2011], ["Ga", 0.1667, 0.3333, 0.2011], ["Ga", 0.3333, 0.6667, 0.2011], ["Ga", 0.3333, 0.1667, 0.2011], ["Ga", 0.5, 0.5, 0.2011], ["Ga", 0.6667, 0.8333, 0.2011], ["Ga", 0.5, 0.0, 0.2011], ["Ga", 0.6667, 0.3333, 0.2011], ["Ga", 0.8333, 0.6667, 0.2011], ["Ga", 0.8333, 0.1667, 0.2011], ["N", 0.1667, 0.6667, 0.2135], ["N", 0.3333, 1.0, 0.2135], ["N", 0.1667, 0.1667, 0.2135], ["N", 0.3333, 0.5, 0.2135], ["N", 0.5, 0.8333, 0.2135], ["N", 0.5, 0.3333, 0.2135], ["N", 0.6667, 0.6667, 0.2135], ["N", 0.8333, 1.0, 0.2135], ["N", 0.6667, 0.1667, 0.2135], ["N", 0.8333, 0.5, 0.2135], ["N", 0.0, 0.8333, 0.2135], ["N", 1.0, 0.3333, 0.2135], ["H", 0.3333, 1.0, 0.2333], ["H", 0.1667, 0.1667, 0.2333], ["H", 0.3333, 0.5, 0.2333], ["H", 0.5, 0.8333, 0.2333], ["H", 0.6667, 0.6667, 0.2333], ["H", 0.6667, 0.1667, 0.2333], ["H", 0.8333, 0.5, 0.2333], ["H", 0.0, 0.8333, 0.2333], ["H", 1.0, 0.3333, 0.2333], ["O", 0.5888, 0.2142, 0.9274], ["O", 0.3428, 0.6962, 0.5772], ["O", 0.8524, 0.2132, 0.9673], ["O", 0.7079, 0.8617, 0.9617], ["Ca", 0.9225, 0.4316, 0.8328], ["B", 0.1622, 0.164, 0.9571], ["B", 0.069, 0.5538, 0.8955], ["Ca", 0.7132, 0.6534, 0.6011], ["O", 0.578, 0.8577, 0.8088], ["O", 0.6337, 0.4902, 0.6337], ["O", 0.8338, 0.178, 0.7689], ["Ca", 0.5987, 0.7258, 0.7797], ["Ca", 0.3396, 0.9279, 0.6151], ["O", 0.9032, 0.051, 0.7064], ["O", 0.8368, 0.5681, 0.8428], ["Ca", 0.8793, 0.6808, 0.8792], ["Ca", 0.3305, 0.1392, 0.6608], ["Ca", 0.9151, 0.8584, 0.7182], ["O", 0.6677, 0.3221, 0.9671], ["O", 0.2936, 0.1718, 0.9658], ["Ca", 0.2455, 0.0198, 0.8432], ["O", 0.6289, 0.85, 0.6721], ["O", 0.3912, 0.9569, 0.6606], ["Ca", 0.0749, 0.6401, 0.5923], ["O", 0.9796, 0.9043, 0.8538], ["Ca", 0.8541, 0.9919, 0.6639], ["O", 0.6431, 0.3134, 0.5799], ["O", 0.0315, 0.03, 0.9666], ["O", 0.4038, 0.2251, 0.8168], ["Ca", 0.3445, 0.0636, 0.9334], ["B", 0.5464, 0.5151, 0.8918], ["O", 0.064, 0.1291, 0.7965], ["O", 0.094, 0.0115, 0.7453], ["O", 0.6466, 0.8014, 0.8897], ["O", 0.6881, 0.659, 0.8094], ["O", 0.1047, 0.3411, 0.7351], ["Ca", 0.0675, 0.3292, 0.7787], ["O", 0.4753, 0.7991, 0.6154], ["O", 0.2767, 0.0988, 0.619], ["Ca", 0.7761, 0.4558, 0.9319], ["O", 0.5067, 0.499, 0.5816], ["O", 0.847, 0.8364, 0.6314], ["B", 0.3024, 0.9252, 0.8883], ["O", 0.8444, 0.1984, 0.8395], ["O", 0.1267, 0.9741, 0.6845], ["O", 0.5037, 0.9528, 0.58], ["Ca", 0.795, 0.3638, 0.7712], ["Ca", 0.9314, 0.7566, 0.8184], ["O", 0.3341, 0.8927, 0.8644], ["O", 0.006, 0.6169, 0.9099], ["O", 0.9932, 0.4674, 0.9633], ["O", 0.2824, 0.3113, 0.674], ["Ca", 0.9795, 0.1014, 0.8358], ["O", 0.8001, 0.6914, 0.6886], ["Ca", 0.6215, 0.1078, 0.6637], ["Ca", 0.4683, 0.3001, 0.6037], ["Ca", 0.3531, 0.8197, 0.8225], ["O", 0.4389, 0.5126, 0.9069], ["O", 0.9687, 0.0126, 0.5804], ["O", 0.8096, 0.1274, 0.6367], ["O", 0.1795, 0.4586, 0.6724], ["Ca", 0.7844, 0.2885, 0.6086], ["Ca", 0.2926, 0.4546, 0.8672], ["O", 0.5126, 0.0685, 0.9648], ["Ca", 0.0426, 0.5224, 0.6503], ["O", 0.2081, 0.348, 0.5791], ["Ca", 0.6273, 0.6481, 0.6626], ["B", 0.5002, 0.1862, 0.81], ["B", 0.651, 0.2342, 0.7104], ["O", 0.6466, 0.1062, 0.7093], ["B", 0.5943, 0.1984, 0.9531], ["O", 0.8077, 0.4448, 0.6521], ["O", 0.1985, 0.5688, 0.9031], ["O", 0.3277, 0.8739, 0.9108], ["Ca", 0.9827, 0.8297, 0.9455], ["Ca", 0.875, 0.2147, 0.7254], ["O", 0.8575, 0.8428, 0.9116], ["Ca", 0.1802, 0.5438, 0.7115], ["Ca", 0.6344, 0.681, 0.9344], ["O", 0.991, 0.4669, 0.792], ["O", 0.1515, 0.1589, 0.9295], ["O", 0.1621, 0.8766, 0.8103], ["Ca", 0.197, 0.6893, 0.9401], ["O", 0.64, 0.2879, 0.8044], ["O", 0.0063, 0.4778, 0.8741], ["O", 0.1535, 0.2868, 0.9669], ["Ca", 0.1419, 0.1715, 0.7107], ["B", 0.2824, 0.4283, 0.6651], ["O", 0.1902, 0.8649, 0.5786], ["O", 0.8861, 0.6673, 0.5787], ["Ca", 0.2501, 0.8612, 0.6965], ["B", 0.9399, 0.3327, 0.9531], ["Ca", 0.0601, 0.9184, 0.6049], ["O", 0.386, 0.5281, 0.6486], ["O", 0.7304, 0.8293, 0.7464], ["Ca", 0.2328, 0.4173, 0.9314], ["O", 0.6683, 0.5383, 0.9042], ["B", 0.7787, 0.8921, 0.8979], ["B", 0.4794, 0.813, 0.5876], ["O", 0.1731, 0.8462, 0.9627], ["O", 0.8409, 0.0339, 0.8969], ["Ca", 0.6055, 0.7392, 0.8423], ["O", 0.0509, 0.6342, 0.691], ["Ca", 0.6082, 0.8806, 0.7143], ["O", 0.8311, 0.1677, 0.5797], ["O", 0.2497, 0.0144, 0.8902], ["Ca", 0.3463, 0.5365, 0.6035], ["O", 0.6043, 0.7959, 0.5777], ["O", 0.1112, 0.2401, 0.8682], ["O", 0.3716, 0.7503, 0.7066], ["Ca", 0.6166, 0.4544, 0.8291], ["Ca", 0.9124, 0.0211, 0.7638], ["Ca", 0.4102, 0.7561, 0.6599], ["O", 0.3333, 0.6215, 0.9612], ["Ca", 0.2112, 0.0546, 0.7832], ["Ca", 0.9858, 0.7771, 0.6604], ["O", 0.8023, 0.6388, 0.9614], ["Ca", 0.8093, 0.5021, 0.6951], ["Ca", 0.0267, 0.2331, 0.603], ["O", 0.5918, 0.2579, 0.6361], ["Ca", 0.7451, 0.9664, 0.6049], ["Ca", 0.4136, 0.7599, 0.8874], ["Ca", 0.8766, 0.0648, 0.9415], ["O", 0.5857, 0.27, 0.6924], ["Ca", 0.6892, 0.0906, 0.8069], ["B", 0.6767, 0.3986, 0.6418], ["O", 0.5297, 0.5046, 0.8653], ["O", 0.9602, 0.3137, 0.9279], ["O", 0.7515, 0.3368, 0.7273], ["O", 0.4641, 0.0487, 0.8095], ["O", 0.1151, 0.7406, 0.6303], ["O", 0.3794, 0.6614, 0.8485], ["Ca", 0.9146, 0.248, 0.8819], ["O", 0.0276, 0.4367, 0.6104], ["Ca", 0.0696, 0.0548, 0.8911]]}, "definitions": "The barrier for holes is the channel's valence edge less the insulator's, and that for electrons is the insulator's conduction edge less the channel's. By our own rule, the glass's valence edge passes over one filled level for every 20 anions, which in oxides usually puts it 0.2 to 0.7 eV under the highest, and with nitrogen can put it further. Its conduction edge passes over up to as many empty levels that are spread over fewer than ten atoms.", "run_times": ["r²SCAN and HSE06 on the channel's crystal (4 atoms): 11 s on 16 vCPUs (Intel Xeon).", "melt, quench and vibrations of the glass with PET-MAD, 6 runs (126 atoms): 1,220 to 2,320 s each on 4 vCPUs (AMD EPYC, Intel Xeon).", "r²SCAN relaxation of the glass in the DFT code, 6 runs (126 atoms): 156 to 1,029 s each on 16 vCPUs (AMD EPYC, Intel Xeon).", "levels of the glass in the DFT code, once with HSE06 and twice with dielectric-dependent PBE0, 6 runs (126 atoms): 625 to 845 s each on 16 vCPUs (Intel Xeon).", "melt and quench of the insulator on the channel with PET-MAD, 10 runs (303 atoms): 606 to 1,333 s each on 16 vCPUs (AMD EPYC, Intel Xeon).", "r²SCAN relaxation of the stack in the DFT code, 10 runs (393 atoms): 496 to 2,220 s each on 16 vCPUs (Intel Xeon)."]}